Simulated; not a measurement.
{"formula": "Y2NbIr3", "space_group": "P6_3/mmc", "property": "electric field gradients and quadrupole couplings", "method": {"name": "r²SCAN", "program": "dft", "known_error": "These runs use's own PAW data, which differ from the ground state's."}, "notes": ["The gradients are for atoms at rest. Vzz is the tensor's principal value of largest size. A coupling is the size of eQVzz/h, for the isotope's tabulated quadrupole moment Q (Stone, IAEA, INDC(NDS)-0833, 2021).", "Spin–orbit coupling is left out, which can move the gradients at and beside Ir. In our tests it moved some heavy elements' by next to nothing, and Bi's in Bi₂Se₃ by over half."], "caution": "Some of these results are doubtful; see the notes after them.", "values": {"sites": {"Y": {"Vzz_1e21_V_per_m2": 2.92, "asymmetry": 0.0}, "Nb": {"Vzz_1e21_V_per_m2": -12.9, "asymmetry": 0.0, "isotope": "93Nb", "quadrupole_coupling_size_MHz": 99.7, "highest_NQR_line_MHz": 16.6}, "Ir": {"Vzz_1e21_V_per_m2": 17.1, "asymmetry": 0.62, "Vzz_axis": "along c", "isotope": "191Ir", "quadrupole_coupling_size_MHz": 337, "highest_NQR_line_MHz": 179}}}, "structure": {"cell": {"a": 5.607, "c": 8.258}, "sites": [["Y", "4f", "1/3", "2/3", 0.0629], ["Nb", "2a", 0, 0, 0], ["Ir", "6h", 0.8274, 0.6548, 0.25]], "relaxed_in": "r²SCAN", "starting_structure": "a guess, made by putting other elements into another crystal's structure, and relaxing or resizing it with learned potentials"}, "ground_state": {"method": "r²SCAN", "program": "dft", "energy_above_hull_meV_per_atom": 0, "magnetic_order": "none"}, "notes_on_the_results": {"notes": ["By Löwdin's projections in the DFT code, Ir's d orbitals hold 7.97 electrons, and dxy + dx²−y² − (dxz + dyz)/2 − dz² is −0.05, with z along the axis of Vzz. These counts move charge from anions to cations, so they compare only between sites with like neighbours, and to about 0.03 electron. A positive imbalance makes Vzz more positive, but uneven p orbitals, which aren't counted, often outweigh it.", "The gradient at Ir is less sure than the known error says.", "At Y and Nb, a coarser mesh of k-points may change the gradient by up to a quarter, or by 0.04 × 10²¹ V/m² where it is small."]}, "run_times": {"this_property": ["r²SCAN single point with electric field gradients (12 atoms, 1,152 k-points): 84 s on 4 vCPUs (Intel Xeon).", "r²SCAN single point with electric field gradients on a coarser k-mesh as a check (12 atoms, 486 k-points): 43 s on 4 vCPUs (Intel Xeon).", "r²SCAN single point (12 atoms, 486 k-points): 26 s on 4 vCPUs (AMD EPYC).", "Together these used 10 vCPU-minutes."]}}